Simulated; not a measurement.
{"formula": "Nb3Mn8In", "space_group": "Cm", "property": "electric field gradients and quadrupole couplings", "method": {"name": "r²SCAN", "program": "dft", "known_error": "In our tests on 74 crystals, none a known magnet or with a U, 83 quadrupole couplings lay typically 10% from the measured ones, but small ones can be far off, and in four salts with nearly degenerate d orbitals Fe's Mössbauer splittings were mostly 1.6 to 3 times too large."}, "notes": ["The gradients are for atoms at rest. Vzz is the tensor's principal value of largest size. A coupling is the size of eQVzz/h, for the isotope's tabulated quadrupole moment Q (Stone, IAEA, INDC(NDS)-0833, 2021). A site's number counts its element's sites in the structure's order.", "Spin–orbit coupling is left out, which can move the gradients at and beside In. In our tests it moved some heavy elements' by next to nothing, and Bi's in Bi₂Se₃ by over half.", "The gradients are those of the magnetic state, whose order, uneven filling of the orbitals or slight distortion can give a site a gradient or an asymmetry that the structure's symmetry forbids. Where it makes a site's atoms differ, the largest is given. An NQR line leaves out the hyperfine field of that order, which would split it.", "The remaining notes are on the crystal's structure and ground state.", "A non-collinear magnetic order, of which none was calculated, may be lower.", "r²SCAN can give a metal moments that are too large, or that the real one lacks, and can choose the wrong order.", "r²SCAN's large moments on Mn made several metals' volumes over 5% too large in our tests."], "caution": "Some of these results are doubtful; see the notes after them.", "values": {"sites": {"Nb1": {"Vzz_1e21_V_per_m2": -3.34, "asymmetry": 0.47, "isotope": "93Nb", "quadrupole_coupling_size_MHz": 25.8, "highest_NQR_line_MHz": 4.22}, "Nb2": {"Vzz_1e21_V_per_m2": -5.9, "asymmetry": 0.56, "isotope": "93Nb", "quadrupole_coupling_size_MHz": 45.7, "highest_NQR_line_MHz": 7.42}, "Nb3": {"Vzz_1e21_V_per_m2": -1.68, "asymmetry": 0.23, "isotope": "93Nb", "quadrupole_coupling_size_MHz": 13.0, "highest_NQR_line_MHz": 2.16}, "Mn1": {"Vzz_1e21_V_per_m2": 3.29, "asymmetry": 0.08, "isotope": "55Mn", "quadrupole_coupling_size_MHz": 26.2, "highest_NQR_line_MHz": 7.86}, "Mn2": {"Vzz_1e21_V_per_m2": -3.36, "asymmetry": 0.52, "isotope": "55Mn", "quadrupole_coupling_size_MHz": 26.8, "highest_NQR_line_MHz": 7.67}, "Mn3": {"Vzz_1e21_V_per_m2": -4.33, "asymmetry": 0.07, "isotope": "55Mn", "quadrupole_coupling_size_MHz": 34.6, "highest_NQR_line_MHz": 10.4}, "Mn4": {"Vzz_1e21_V_per_m2": -3.0, "asymmetry": 0.81, "isotope": "55Mn", "quadrupole_coupling_size_MHz": 23.9, "highest_NQR_line_MHz": 6.53}, "Mn5": {"Vzz_1e21_V_per_m2": -2.44, "asymmetry": 0.87, "isotope": "55Mn", "quadrupole_coupling_size_MHz": 19.4, "highest_NQR_line_MHz": 5.25}, "Mn6": {"Vzz_1e21_V_per_m2": 2.79, "asymmetry": 0.16, "isotope": "55Mn", "quadrupole_coupling_size_MHz": 22.3, "highest_NQR_line_MHz": 6.65}, "In": {"Vzz_1e21_V_per_m2": 4.12, "asymmetry": 0.93, "Vzz_axis": "along b", "isotope": "115In", "quadrupole_coupling_size_MHz": 77.0, "highest_NQR_line_MHz": 11.9}}}, "structure": {"cell": {"a": 8.684, "b": 5.135, "c": 8.075, "beta": 90.47}, "sites": [["Nb", "2a", 0, 0, 0], ["Nb", "2a", 0.0036, 0, 0.6548], ["Nb", "2a", 0.3158, 0, 0.1417], ["Mn", "2a", 0.4902, 0, 0.8276], ["Mn", "2a", 0.6587, 0, 0.073], ["Mn", "2a", 0.6679, 0, 0.576], ["Mn", "2a", 0.8394, 0, 0.3153], ["Mn", "4b", 0.0768, 0.247, 0.3229], ["Mn", "4b", 0.2499, 0.2477, 0.8303], ["In", "2a", 0.3287, 0, 0.513]], "relaxed_in": "r²SCAN", "starting_structure": "a guess, made by putting other elements into another crystal's structure, and relaxing or resizing it with learned potentials"}, "ground_state": {"method": "r²SCAN", "program": "dft", "energy_above_hull_meV_per_atom": 14, "magnetic_order": "antiferromagnetic"}, "notes_on_the_results": {"notes": ["By Löwdin's projections, In's p orbital along the axis of Vzz holds 0.95 electrons, and the two across it 0.99 each on average. These counts move charge from anions to cations, so they compare only between sites with like neighbours, and to about 0.03 electron. In our tests an imbalance of under 0.2 electron followed the gradient poorly.", "At Nb1, Nb2, Nb3, Mn1, Mn2, Mn3, Mn4, Mn5 and Mn6, a coarser mesh of k-points may change the gradient by up to a quarter, or by 0.04 × 10²¹ V/m² where it is small.", "Where the asymmetry is near 1, Vzz's sign and axis say little.", "The remaining notes are on the crystal's structure and ground state.", "The crystal's relaxation began in space group P3m1 with 12 atoms in the primitive cell, and didn't keep that symmetry."]}, "run_times": {"this_property": ["r²SCAN single point with electric field gradients, 2 runs (24 atoms, spin-polarised): 2.7 min (240 k-points) and 6.6 min (512 k-points) on 16 vCPUs (Intel Xeon).", "r²SCAN single point (24 atoms, 240 k-points, spin-polarised): 3.2 min on 16 vCPUs (Intel Xeon).", "Together these used 3.3 vCPU-hours."]}}